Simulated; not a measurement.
{"formula": "RbAuBr2", "space_group": "R-3m", "property": "refractive index and optical absorption", "method": {"name": "r²SCAN with spin–orbit coupling, by independent particles, with the shift that would give HSE06's gap without the coupling, and without excitons, local fields or phonons", "program": "dft", "known_error": "In our tests it missed 15 measured gaps of compounds of Tl, Pb or Bi by 0.4 eV on average, mostly too low, and eight refractive indices were 4% too high."}, "notes": ["Each transition is smeared by 0.1 eV, which limits how well an onset is placed.", "The onsets rest on HSE06's gap, which is too narrow in such halides, and leave out excitons, which lower a real edge and so take back part of that error. In our tests on five, that gap lay from 1.5 eV under the measured edge of absorption to 0.3 above it.", "The remaining notes are on the crystal's structure and ground state.", "In our tests on compounds of Rh, Ir, Pd, Pt or Au with oxygen or a halogen, the gap in r²SCAN+rVV10 was typically 30 to 50% narrower than HSE06's, which may itself be too wide.", "With spin–orbit coupling a gap in r²SCAN+rVV10 is usually too narrow, so it needn't be nearer the real one than the gap without."], "structure": {"cell": {"a": 5.422, "c": 22.534}, "sites": [["Rb", "3a", 0, 0, 0], ["Au", "3b", 0, 0, 0.5], ["Br", "6c", 0, 0, 0.3938]], "relaxed_in": "r²SCAN+rVV10", "starting_structure": "a calculated one from the Alexandria database"}, "values": {"refractive_index_at_long_wavelengths": 1.61, "electronic_permittivity": 2.59, "refractive_index_at_589_nm": 1.64, "refractive_index_at_589_nm_by_polarisation": {"across c": 1.56, "along c": 1.79}, "birefringence_at_long_wavelengths": 0.21, "birefringence_at_589_nm": 0.23, "abbe_number": 31, "onset_of_direct_absorption_at_1_per_μm_eV": 4.89, "onset_above_band_gap_eV": 0.73, "onset_of_direct_absorption_at_10_per_μm_eV": 6.02, "direct_absorption_at_589_nm_per_μm": 0, "efficiency_of_an_ideal_solar_cell_0.5_μm_thick_by_direct_absorption_percent": 0.0}, "ground_state": {"method": "r²SCAN+rVV10", "program": "dft", "energy_above_hull_meV_per_atom": 164, "magnetic_order": "none"}, "notes_on_the_results": {"notes": ["Every transition is moved up by 0.91 eV, which without the coupling would make the least direct gap 4.94 eV, as in HSE06. The coupling narrows r²SCAN's least direct gap by 0.34 eV, to 3.69 eV, which the shift makes 4.60 eV. It narrows r²SCAN's band gap by 0.31 eV, and the same change turns the 4.48 eV in HSE06 into 4.16 eV.", "Some polarisation reaches 1 per μm at 4.85 eV, and at 4.94 eV all of them do, a spread of 0.08 eV. By axis, it is first reached at 4.85 eV across c and 4.94 eV along c.", "Up to 12 eV, the mean ε₂, smoothed by 0.1 eV, has peaks of 6.3 at 7.8 eV, 2.3 at 8.9 eV and 2.0 at 10.8 eV.", "Without the coupling, by the same functional and shift, absorption would reach 1 per μm at 5.04 eV, which is 0.56 eV above its band gap of 4.48 eV; the index at 589 nm would be 1.64; the Abbe number would be 31.2; a film's efficiency would be 0.0%."]}, "run_times": {"this_property": ["r²SCAN single point, 2 runs (4 atoms): 8 s (49 k-points) and 12 s (196 k-points) on 4 vCPUs (Intel Xeon).", "r²SCAN single point with band energies, 3 runs (4 atoms, 49 k-points): from 5 s (bands at 11 k-points) to 13 s (bands at 50 k-points) on 4 vCPUs (Intel Xeon), summing to 28 s.", "HSE06 single point with band energies (4 atoms, 36 k-points, bands at 2 k-points): 9 s on 16 vCPUs (Intel Xeon).", "r²SCAN+SOC single point with band energies (4 atoms, 49 k-points, with a search for the band edges over many further k-points): 6 s on 16 vCPUs (Intel Xeon).", "r²SCAN+SOC single point with independent-particle optics (4 atoms, 108 k-points, 13,500-point k-mesh for the optics, 106 bands): 7.2 min on 16 vCPUs (Intel Xeon).", "r²SCAN single point with independent-particle optics (4 atoms, 108 k-points, 13,500-point k-mesh for the optics, 53 bands): 57 s on 16 vCPUs (Intel Xeon).", "r²SCAN single point with independent-particle optics (4 atoms, 108 k-points, 53 bands, k·p interpolation between the k-points): 20 s on 4 vCPUs (Intel Xeon).", "Together these used 2.3 vCPU-hours."]}}